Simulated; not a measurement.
{"formula": "RbGaO2", "space_group": "Pbca", "property": "band gap", "method": {"name": "HSE06, without phonons or spin–orbit coupling, but for the values that name the coupling", "program": "dft", "known_error": "In our tests on crystals other than halides to which it gave 4 to 6 eV, HSE06 missed 14 measured band gaps by 0.4 eV on average, nearly always too narrow, and 28 edges of absorption by as much, either way."}, "notes": ["HSE06's band edges were sought on its k-mesh, at points where the ground state's bands lie at or near their edges, and where its own levels pointed to a narrower gap. So a place that symmetry doesn't fix is usually taken from those bands, and is only rough.", "Coordinates of k are in the reciprocal axes of the conventional cell."], "values": {"band_gap_eV": 4.88, "gap_type": "indirect, but nearly direct", "valence_top_at": "near k = (0.3, 0, 0)", "conduction_bottom_at": "Γ", "least_direct_gap_eV": 4.9, "least_direct_gap_at": "Γ", "band_gap_with_spin_orbit_eV": 4.88}, "structure": {"cell": {"a": 5.627, "b": 11.311, "c": 16.287}, "sites": [["Rb", "8c", 0.1969, 0.2387, 0.1859], ["Rb", "8c", 0.2451, 0.0152, 0.5631], ["Ga", "8c", 0.2128, 0.2398, 0.4368], ["Ga", "8c", 0.2427, 0.006, 0.8119], ["O", "8c", 0.0522, 0.5193, 0.2213], ["O", "8c", 0.084, 0.7112, 0.0187], ["O", "8c", 0.1748, 0.5972, 0.3965], ["O", "8c", 0.1882, 0.1578, 0.8492]], "relaxed_in": "r²SCAN", "starting_structure": "a calculated one from the Materials Cloud three-dimensional crystals database, as copied in the data set Massive Atomic Diversity"}, "ground_state": {"method": "r²SCAN", "program": "dft", "energy_above_hull_meV_per_atom": 0, "band_gap_eV": 3.83, "magnetic_order": "none"}, "notes_on_the_results": {"notes": ["Spin–orbit coupling doesn't change the gap in r²SCAN on this structure, and so is taken not to change HSE06's."]}, "run_times": {"this_property": ["HSE06 single point with band energies (64 atoms, 6 k-points, bands at 7 k-points): 85 s on 32 vCPUs (Intel Xeon).", "r²SCAN+SOC single point with band energies (64 atoms, 8 k-points, with a search for the band edges over many further k-points): 2.1 min on 16 vCPUs (Intel Xeon).", "Together these used 79 vCPU-minutes.", "Of these, the runs added for a study of the band edges with spin–orbit coupling (methods run: r²SCAN+SOC) used 34 vCPU-minutes.", "A calculation may also rest on runs that weren't added for it."]}}